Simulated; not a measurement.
{"formula": "KF·2H2O", "space_group": "Pmc2_1", "property": "spin–orbit splittings at the band edges", "method": {"name": "r²SCAN with spin–orbit coupling", "program": "dft", "known_error": "In our tests on 11 semiconductors with no atom heavier than tellurium, r²SCAN's split-off energies were typically 5% under the measured ones (in Carrier and Wei, arXiv:cond-mat/0403409), while its gaps are usually too narrow, and its spin splittings have had only one test against measurement (Sakano et al., arXiv:1205.3005)."}, "notes": ["The bands, and so the gap, were made self-consistent with spin–orbit coupling, with no atom moved.", "Coordinates of k are in the reciprocal axes of the conventional cell.", "The remaining notes are on the crystal's structure and ground state.", "The gap in r²SCAN+rVV10 is typically 20 to 30% too narrow, by our tests."], "values": {"r²SCAN_gap_without_the_coupling_eV": 5.98, "r²SCAN_gap_with_the_coupling_eV": 5.98, "valence_top_at": "zone-boundary point k = (0.5, 0.5, 0)", "conduction_bottom_at": "Γ", "valence_spin_splitting_meV": 0, "valence_spin_splitting_coefficient_α_eV_Å": "under 0.05", "conduction_spin_splitting_meV": 0, "conduction_spin_splitting_coefficient_α_eV_Å": "under 0.05"}, "structure": {"cell": {"a": 4.054, "b": 5.099, "c": 8.654}, "sites": [["K", "2a", 0, 0.1093, 0], ["O", "2a", 0, 0.3009, 0.2903], ["O", "2b", 0.5, 0.2068, 0.6048], ["H", "2b", 0.5, 0.2739, 0.7106], ["H", "2b", 0.5, 0.3621, 0.5386], ["H", "4c", 0.1906, 0.4054, 0.3228], ["F", "2b", 0.5, 0.4028, 0.893]], "relaxed_in": "r²SCAN+rVV10", "starting_structure": "a calculated one from the Materials Project"}, "ground_state": {"method": "r²SCAN+rVV10", "program": "dft", "energy_above_hull_meV_per_atom": 0, "magnetic_order": "none"}, "notes_on_the_results": {"notes": ["Without the coupling, neither edge is a threefold level that lies clear of the other bands, so no split-off energy is given.", "Spins at the valence edge: the band's two branches lie within 1 meV of each other. Near the zone-boundary point k = (0.5, 0.5, 0) they have no splitting that is linear in k, or one with a coefficient under 0.05 eV Å.", "Spins at the conduction edge: the band's two branches lie within 1 meV of each other. Near Γ they have no splitting that is linear in k, or one with a coefficient under 0.05 eV Å."]}, "run_times": {"this_property": ["r²SCAN single point, 2 runs (16 atoms): 8 s (48 k-points) and 15 s (210 k-points) on 4 vCPUs (AMD EPYC).", "r²SCAN single point with band energies (16 atoms, 48 k-points, bands at 85 k-points): 7 s on 16 vCPUs (AMD EPYC).", "r²SCAN single point with band energies, 2 runs (16 atoms, 48 k-points): 8 s (bands at 8 k-points) and 10 s (bands at 16 k-points) on 4 vCPUs (AMD EPYC).", "r²SCAN+SOC single point with band energies (16 atoms, 48 k-points, with a search for the band edges over many further k-points): 20 s on 16 vCPUs (AMD EPYC).", "Together these used 9.9 vCPU-minutes."]}}